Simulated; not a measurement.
{"formula": "Ba2CuAu3", "space_group": "Fmmm", "property": "relaxed structure and formation energy", "method": {"name": "r²SCAN", "program": "our DFT code", "known_error": "On alloys and other crystals with few anions or none in our tests, it missed measured formation enthalpies by 0.05 eV per atom and volumes by 1.5% on average. Its competing phases and elements may have used any of our builds. Put on one zero, their energies agreed within 0.13 meV per atom in nine of ten, but about one magnetic run in fifty ended in another state."}, "notes": ["A learned potential took the relaxation's first steps, and DFT finished it. No distortion of lower symmetry was looked for, except any that an order of spins or orbitals brings, so the crystal may be unstable against one.", "The values with spin–orbit coupling rest on a further run, with no atom moved. All the others leave it out. In our tests on six compounds, our DFT code and VASP differed by 0.01 eV per atom on average in the coupling's effect on the formation energy.", "The hull is built from a list of measured and predicted phases of these elements, in the same method. Most of those were relaxed by a learned potential and then loosely by DFT, which in a few left the potential's cell as it was.", "In our tests the cohesive energies of 22 transition metals missed by 0.4 eV per atom on average, and a compound carries its elements' errors in proportion.", "The states at the Fermi level are averaged over about 0.1 eV.", "A label such as Ba1 counts that element's sites, in the structure's order.", "The formation energy is relative to bcc Ba, fcc Cu and fcc Au.", "Our list of phases has no other structure of this formula, so none was compared."], "structure": {"cell": {"a": 8.605, "b": 9.407, "c": 16.31}, "sites": [["Ba", "8f", 0.25, 0.25, 0.25], ["Ba", "8g", 0.2456, 0, 0], ["Cu", "8i", 0, 0, 0.3333], ["Au", "8i", 0, 0, 0.1747], ["Au", "16m", 0, 0.2364, 0.413]], "relaxed_in": "r²SCAN", "before_relaxation": {"source": "a calculated one from the Alexandria database", "space_group": "Fmmm", "cell": {"a": 8.741, "b": 9.527, "c": 16.48}, "sites": [["Ba", "8f", 0.25, 0.25, 0.25], ["Ba", "8g", 0.2462, 0, 0], ["Cu", "8i", 0, 0, 0.3335], ["Au", "8i", 0, 0, 0.1742], ["Au", "16m", 0, 0.2372, 0.4129]]}}, "values": {"formation_energy_eV_per_atom": -0.655, "energy_above_hull_meV_per_atom": 16, "cohesive_energy_eV_per_atom": 3.69, "band_gap_eV": 0.0, "states_at_fermi_level_per_eV_per_atom": 0.32, "unenhanced_sommerfeld_coefficient_mJ_per_K2_per_mol_of_atoms": 0.76, "density_g_per_cm3": 9.35, "volume_Å3_per_atom": 27.51, "magnetic_order": "none", "formation_energy_with_spin_orbit_eV_per_atom": -0.644, "band_gap_with_spin_orbit_eV": 0.0, "states_at_fermi_level_with_spin_orbit_per_eV_per_atom": 0.37, "dimensions_of_bonding": 3, "is_polar": false, "nearest_neighbours_Å": {"Cu–Au": 2.58, "Ba–Au": 3.42}, "neighbours": {"Ba1": "8 Au at 3.42 Å and 4 Cu at 3.46 Å", "Ba2": "10 Au (4 at 3.43 and 6 at 3.55 Å) and 2 Cu at 3.49 Å", "Cu": "3 Au (2 at 2.58 and 1 at 2.59 Å) and 6 Ba (4 at 3.46 and 2 at 3.49 Å)", "Au1": "1 Cu at 2.59 Å, 2 Au at 2.86 Å and 6 Ba (4 at 3.42 and 2 at 3.55 Å)", "Au2": "1 Cu at 2.58 Å, 2 Au at 2.84 and 2.86 Å and 6 Ba (2 at 3.42, 2 at 3.43 and 2 at 3.55 Å)"}, "lowest_mixture_of_other_formulas": [{"formula": "Ba3Au5", "space_group": "Cmcm", "share_of_atoms": 0.667, "formation_energy_eV_per_atom": -0.81, "structure_is_by_analogy": true}, {"formula": "BaAu", "space_group": "Pnma", "share_of_atoms": 0.167, "formation_energy_eV_per_atom": -0.789, "structure_is_from": "the Materials Project"}, {"formula": "Cu", "share_of_atoms": 0.167}], "energy_above_that_mixture_meV_per_atom": 16}, "repeats": [{"of": "relaxation and ground state", "report": ["VASP relaxed Ba₂CuAu₃ again in r²SCAN, from our DFT code's structure but with its own starting spins, with VASP's own PAW files and energies of the elements. Our DFT code's values are in brackets.", "It has space group Fmmm, with a = 8.624 Å (8.605 Å), b = 9.415 Å (9.407 Å), c = 16.285 Å (16.310 Å), and no atom shifted by more than 0.007 Å within the cell.", "Formation energy: −0.657 eV per atom (−0.655).", "Volume: 27.55 Å³ per atom (27.51).", "Gap: 0.00 eV (0.00)."], "run_times": {"this_calculation": ["The learned potential PET-OMat, finite-difference Hessian to precondition DFT's relaxation (12 atoms): 9 s on 4 vCPUs (AMD EPYC)."]}}], "notes_on_the_results": {"notes": ["The relaxed crystal is itself among the listed phases, one from Alexandria.", "No lower state came from starting with parallel spins."]}, "run_times": {"relaxation_and_ground_state": ["The learned potential PET-MAD, first guess at the structure, which DFT may not use (12 atoms): 10 s on 4 vCPUs (AMD EPYC).", "Our DFT code, r²SCAN single point, 3 runs (12 atoms): from 17 s (32 k-points, spin-polarised) to 34 s (252 k-points) on 4 vCPUs (AMD EPYC), summing to 68 s.", "Our DFT code, r²SCAN single point, 2 runs (12 atoms, 128 k-points, spin-polarised, light settings): 9 to 11 s each on 16 vCPUs (AMD EPYC).", "Our DFT code, r²SCAN relaxation, 2 runs (12 atoms): 14 s (128 k-points, 5 steps) and 20 s (252 k-points, 4 steps) on 16 vCPUs (AMD EPYC).", "Our DFT code, r²SCAN single point with band energies (12 atoms, 147 k-points, bands at 137 k-points): 25 s on 16 vCPUs (AMD EPYC).", "Our DFT code, r²SCAN single point with density of states (12 atoms, 63 k-points, 504-point k-mesh for the density of states): 19 s on 16 vCPUs (AMD EPYC).", "Our DFT code, r²SCAN+SOC single point with density of states (12 atoms, 63 k-points, 504-point k-mesh for the density of states): 49 s on 16 vCPUs (AMD EPYC).", "Together these used 44 vCPU-minutes."]}}